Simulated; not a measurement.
{"formula": "Bi3O5", "space_group": "P-1", "property": "effective masses", "method": {"name": "r²SCAN without spin–orbit coupling or phonons, as the bare bands' conductivity masses, averaged over each edge's carriers at 300 K", "program": "The DFT code and BoltzTraP2 26.3.1", "known_error": "In our tests against HSE06 with spin–orbit coupling, r²SCAN's mean masses were 8% off for the electrons of 12 semiconductors and 13% off for the holes of nine, which were mostly too light."}, "notes": ["A carrier's mass is the harmonic mean over directions.", "The distance to the next band is the least at one k-point, among the states within 0.1 eV of the edge.", "Spin–orbit coupling on its heavy atoms can change the masses markedly.", "Coordinates of k are in the reciprocal axes of the conventional cell.", "The remaining notes are on the crystal's structure and ground state.", "The gap in r²SCAN is typically 20 to 30% too narrow, by our tests."], "values": {"electron_mass_mₑ": 1.3, "electron_masses_by_direction_mₑ": {"at 6° from c": 0.62, "at 12° from the normal to the ac plane": 2.0, "at 11° from a": 8.3}, "electron_density_of_states_mass_mₑ": 3.4, "effective_density_of_conduction_states_at_300_K_per_cm3": 1.6e+20, "conduction_bottom_at": "near k = (−0.19, 0.28, 0.4)", "distance_to_the_next_conduction_band_eV": 0.5, "hole_mass_mₑ": 2.4, "hole_masses_by_direction_mₑ": {"at 19° from the normal to the ac plane": 1.6, "at 12° from c": 2.0, "at 17° from a": 7.1}, "hole_density_of_states_mass_mₑ": 3.9, "effective_density_of_valence_states_at_300_K_per_cm3": 1.9e+20, "valence_top_at": "zone-boundary point k = (0.5, 0, 0)", "distance_to_the_next_valence_band_eV": 0.43}, "structure": {"cell": {"a": 5.748, "b": 6.689, "c": 8.087, "alpha": 69.87, "beta": 89.49, "gamma": 67.78}, "sites": [["Bi", "1a", 0, 0, 0], ["Bi", "1b", 0, 0, 0.5], ["Bi", "2i", 0.2915, 0.4031, 0.1604], ["Bi", "2i", 0.3288, 0.3581, 0.6457], ["O", "2i", 0.0712, 0.3017, 0.9735], ["O", "2i", 0.096, 0.3402, 0.3839], ["O", "2i", 0.1451, -0.0024, 0.768], ["O", "2i", 0.3573, 0.7228, 0.1444], ["O", "2i", 0.3922, 0.6845, 0.5502]], "relaxed_in": "r²SCAN", "starting_structure": "a calculated one from the Alexandria database"}, "ground_state": {"method": "r²SCAN", "program": "dft", "energy_above_hull_meV_per_atom": 64, "magnetic_order": "none"}, "run_times": {"this_property": ["r²SCAN single point with band energies, 5 runs (16 atoms, 48 k-points): from 15 s (bands at 106 k-points) to 23 s (bands at 320 k-points) on 16 vCPUs (AMD EPYC), summing to 88 s.", "r²SCAN single point with band energies (16 atoms, 48 k-points, bands at 1 k-point): 26 s on 4 vCPUs (AMD EPYC).", "BoltzTraP2, band interpolation and Boltzmann transport (16 atoms, 2 bands, 629 irreducible k-points): 9 s on 4 vCPUs (AMD EPYC).", "Together these used 26 vCPU-minutes."]}}